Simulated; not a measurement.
{"fragment": "NiCp2", "formula": "NiC10H10", "covered_by": "Cl*, 8 in the cell, or 5.2 a nm²", "abbreviations": {"Cp": "cyclopentadienyl, C5H5"}, "face": "NiSi(111)", "about": "Part of a network of reactions for the thermal atomic layer deposition of NiSi on itself. The slab was cut from the crystal at rev-vdW-DF2's lattice (a = 5.156, b = 3.364, c = 5.600 Å), and is 8.2 Å thick, with its lowest 57% of atoms held and Ni and Si outermost. In rev-vdW-DF2 it had the lowest surface energy, by only 1 to 3%, of 39 endings of 9 low-index faces that aren't polar, each in its smallest cell, at chemical potentials midway between those of the film's equilibria with its two neighbouring solids. In rev-vdW-DF2's tests of this slab with Cl, CO and an adatom, a finer k-mesh than the energies' moved an energy of adsorption by up to 0.01 eV (0.8%), a wider cell (where the site was the same) by 0.009 eV (0.7%), and more held layers by 0.03 eV (2.3%), where the percentages are of those energies' mean size.", "method": "Plane-wave PAW DFT in our DFT code. rev-vdW-DF2 made the structures and vibrations, from starts that learned potentials proposed, and r²SCAN+rVV10, optB88-vdW and RPBE are single points on those structures. optB88-vdW is close kin to rev-vdW-DF2, so their agreement shows little. RPBE has no dispersion, so it binds large fragments too weakly, to the slab and to each other. A star marks what is adsorbed. Energies are electronic, with no zero-point energy unless they say so. PET-MAD ran with D3 dispersion. The slab is Ni56Si64, with its lowest 68 atoms held, in a cell of 1.54 nm² by 30 Å, with a dipole correction. Its k-mesh is 2×2 shifted for structures and 3×3 shifted for energies, which are extrapolated from a Gaussian smearing of 0.2 eV. Each energy had a search for lower electronic states. rev-vdW-DF2's also tested for a magnet, and the other methods have spin only where it found one. In a bond or a structure the slab's atoms are marked (s) and the layer's (l), and z is from the slab's highest atom under the layer alone. Atoms count as bonded within 1.22 times the sum of their covalent radii plus 0.1 Å, and hollows of different stacking aren't told apart. Wavenumbers are with the slab held still, so by the reduced mass the stretch of a bond to one of its atoms is too low, by up to about half where that atom is much the lighter. The layer is held still too, so the stretch of a heavy atom's bond to one of its light atoms can be several times too low. The layer's copies are spectators, and whatever the equation names is added to them. Every structure has that same count, which stay whole on the slab but are arranged anew, and its energy is taken against the layer alone, as its own search arranged it, which needn't be the lowest way. What is added can squeeze the spectators into the rest of a small cell, which can cost more than on a wide face at this coverage. Only a metal atom that is added, bare or in a complex, may bond to spectators, and not if one of its ligands is their like. Any other bond to one counts as another species, and so as another step. Whether such a layer would form, or last at a process's temperature, isn't tested here.", "the_layer_alone_in_rev-vdW-DF2": {"copies_by_their_bonds": {"Cl to 1 Si": 8}}, "known_errors": ["Against 9 binding energies of H, O and small molecules on Ru, Rh and Ir, derived from measurements, the mean absolute error was 0.33 eV (29% of the mean size) in rev-vdW-DF2, 0.49 (43%) in r²SCAN+rVV10, 0.33 (29%) in optB88-vdW and 0.29 (25%) in RPBE. In rev-vdW-DF2, all of them were too strong. RPBE's error is mostly that of NH₃ and two alkanes, which it binds too weakly or not at all. In rev-vdW-DF2, 7 differences between them of over 0.2 eV (0.61 on average) were 25% off, and 100% had the right sign. So rev-vdW-DF2 missed our pass mark (0.2 eV and 25%, with differences under 50% off and 85% right in sign). Trends between faces are barely tested. No measured case had a halogen, a precursor or a large ligand, or was on Mo or a compound.", "In all 26 whole reactions that were checked against tabulated enthalpies (of metal halides, carbonyls and RuO₄), all four methods put the way from the gaseous precursor to the film too far uphill, by a mean 1.6 to 1.9 eV a molecule (47% to 57% of the mean size). Their spread doesn't show this error, and how it's shared among the steps is unknown.", "That check is of clean faces. Among spectators only two values were checked, water's binding among O on Ru and CO's barrier to burning among O on Rh (with 0.44 of a layer, against the measured 0.5), and the mean absolute error was 0.18 eV (20% of the mean size) in rev-vdW-DF2, 0.33 (37%) in r²SCAN+rVV10, 0.18 (21%) in optB88-vdW and 0.27 (30%) in RPBE. These are too few for a pass.", "A lower arrangement may exist. A fragment that is no step's reactant has seldom had such a start.", "Of 161 random states and tops on covered faces, a search twice as long from another seed found one lower by over 0.1 eV for 29 (18%), by 1.12 eV at most, and only a higher one for 25. It found one for 1 of the 2 that had none.", "In 14 random cases with no spin in the narrower cells, VASP's r²SCAN+rVV10 gave the saddles' heights over their two ends within 0.008 eV of this program's on average (1.0% of their mean size), and 0.04 eV at worst."], "search": "The learned potential PET-MAD relaxed 56 starts, and then 32 changes to the lowest. The starts brought the free molecule down onto the layer or into a hole in it, or took its poses from the clean face, so a lower form may lie behind a barrier. Another learned potential relaxed the lowest again. DFT relaxed 6 of the proposed structures.", "reaction": "NiCp2(g) → NiCp2*", "its_energy_eV": {"covered": {"rev-vdW-DF2": -1.24, "r²SCAN+rVV10": -1.03, "optB88-vdW": -1.3, "RPBE": 0.48, "range": "1.78 eV, 176% of their mean size (0.27 eV without RPBE)", "signs": "differ, but only by RPBE's"}, "clean": {"rev-vdW-DF2": -1.91, "r²SCAN+rVV10": -1.77, "optB88-vdW": -1.91, "RPBE": -0.67}}, "rise_from_the_clean_face_eV": {"rev-vdW-DF2": 0.66, "r²SCAN+rVV10": 0.74, "optB88-vdW": 0.61, "RPBE": 1.15, "range": "0.54 eV, 68% of their mean size (0.13 eV without RPBE)", "signs": "agree"}, "in_rev-vdW-DF2": {"bonded": "C to 1 Si (×2)", "bonded_on_the_clean_face": "C to 1 Si (×2)", "bonds_to_the_slab_Å": {"C16–Si(s)": [1.99], "C18–Si(s)": [1.98]}, "own_bonds_Å": {"Ni1–C2": 2.11, "Ni1–C4": 2.08, "C2–C4": 1.44, "Ni1–C6": 2.09, "C4–C6": 1.42, "Ni1–C8": 2.09, "C6–C8": 1.44, "Ni1–C10": 2.15, "C2–C10": 1.42, "C8–C10": 1.43, "Ni1–C12": 1.94, "Ni1–C14": 2.02, "C12–C14": 1.43, "C14–C16": 1.5, "C16–C18": 1.55, "Ni1–C20": 2.02, "C12–C20": 1.43, "C18–C20": 1.5}, "bader_charge_e": -0.7, "bader_charges_e": {"Ni1": 0.59, "C2": -0.1, "C4": -0.11, "C6": -0.11, "C8": -0.11, "C10": -0.09, "C12": -0.11, "C14": -0.12, "C16": -0.54, "C18": -0.53, "C20": -0.11}, "work_function_eV": {"the_layer_alone": 5.55, "with_it": 4.76}, "to_the_nearest_spectators_Å": ["H15–Cl(l) 2.45", "H19–Cl(l) 2.46", "H13–Cl(l) 2.59"], "structure_Å": "Ni1 0.00 0.00 4.11; C2 -0.43 -0.90 5.96; H3 -1.25 -1.60 6.14; C4 0.88 -1.26 5.50; H5 1.23 -2.27 5.28; C6 1.65 -0.07 5.38; H7 2.68 0.01 5.05; C8 0.80 1.03 5.74; H9 1.08 2.08 5.74; C10 -0.47 0.51 6.14; H11 -1.33 1.09 6.46; C12 -1.22 0.38 2.65; H13 -2.22 0.72 2.92; C14 -0.79 -0.97 2.51; H15 -1.43 -1.83 2.67; C16 0.48 -1.04 1.72; H17 1.22 -1.72 2.17; C18 0.97 0.43 1.69; H19 2.00 0.57 2.04; C20 -0.06 1.19 2.47; H21 -0.04 2.27 2.58; Si(s) 0.41 -1.77 -0.13; Si(s) 0.99 1.04 -0.20; Cl(l) -2.22 -4.07 2.07; Cl(l) 3.90 -0.99 2.10; Cl(l) -3.60 2.71 1.98"}, "run_times": ["a search for a fragment's layers with the learned potential PET-MAD (144 atoms): 4,273 s on 16 vCPUs (AMD EPYC).", "anneals by molecular dynamics, and relaxations with a learned potential, and not DFT (128 atoms): 38 s on one shared H100.", "relaxations with a learned potential, and not DFT, 2 runs (128 to 149 atoms): 1 s each on one shared H100.", "rev-vdW-DF2 relaxation of a slab in our DFT code, 11 runs (128 to 149 atoms): 82 to 4,128 s each on 16 vCPUs (AMD EPYC, Intel Xeon).", "rev-vdW-DF2 single point on a slab in our DFT code, with a search for lower electronic states, 4 runs (128 to 149 atoms): 42 to 1,771 s each on 16 vCPUs (AMD EPYC, Intel Xeon).", "a search for a fragment's poses with the learned potential PET-MAD (141 atoms): 1,757 s on 16 vCPUs (AMD EPYC).", "a search for a fragment's poses among spectators with the learned potential PET-MAD (149 atoms): 577 s on 16 vCPUs (Intel Xeon).", "r²SCAN+rVV10 single point on a slab in our DFT code, with a search for lower electronic states, 2 runs (128 to 149 atoms): 470 to 946 s each on 16 vCPUs (AMD EPYC, Intel Xeon).", "optB88-vdW single point on a slab in our DFT code, with a search for lower electronic states, 2 runs (128 to 149 atoms): 173 to 224 s each on 16 vCPUs (Intel Xeon).", "RPBE single point on a slab in our DFT code, with a search for lower electronic states, 2 runs (128 to 149 atoms): 103 to 105 s each on 16 vCPUs (AMD EPYC, Intel Xeon).", "rev-vdW-DF2 force constants of an adsorbate by finite differences in our DFT code, 4 runs (149 atoms): 936 to 2,506 s each on 16 vCPUs (AMD EPYC, Intel Xeon)."]}